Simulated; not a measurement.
{"formula": "Zr2Au2Zn15", "space_group": "R-3m", "property": "orbital make-up of the electronic states", "method": {"name": "r²SCAN, with Löwdin's projections of the states", "program": "our DFT code", "known_error": "In our tests on 61 crystals, our DFT code and VASP agreed within 0.05 eV on a centre and 1 point on a share nine times in ten, but another choice of orbitals often changes a share by 10 to 60% of itself, and typically moves a centre by 0.1 eV, or by 0.3 for an early metal's d and 0.7 for a metal's p."}, "notes": ["Our DFT code projects the states on free atoms' orbitals, made orthogonal by Löwdin's method, and our own script averages over energy, so counts and shares are approximate.", "A shell's centre is the mean energy of the middle 80% of its filled states, over all its element's atoms, and its marks are the means around their 10% and 90% points. Its count includes its share of the bonds, so a formally empty shell has one too.", "In our tests against measurement (in arXiv:1505.05245 and arXiv:2007.11150), r²SCAN put the d states of Zn and Cd 1.6 to 3.2 eV too high.", "Energies are from the Fermi level, and states are counted down to −12 eV, or −17 for Zr 4d and Zn 3d. A shell may have gaps between its marks, so its centre is a mean and needn't be a level. Weight in a distant band can pull a mark far out, and the centre too.", "Densities of states are of both spins, and are converged to about 5%, except beside narrow peaks and in dips. Those at the Fermi level are averaged over about 0.1 eV, so beside a steep edge they take in its tail.", "These states are calculated without spin–orbit coupling, which would split Au 5d."], "caution": "Some of these results are doubtful; see the notes after them.", "structure": {"cell": {"a": 8.785, "c": 12.848}, "sites": [["Zr", "6c", 0, 0, 0.3424], ["Au", "6c", 0, 0, 0.1115], ["Zn", "9d", 0.5, 0, 0.5], ["Zn", "18f", 0.3018, 0, 0], ["Zn", "18h", 0.1596, 0.8404, 0.4853]], "relaxed_in": "r²SCAN", "starting_structure": "a calculated one from the Alexandria database"}, "values": {"filled_shells": {"Zr 4d": {"electrons_per_atom": 3.7, "centre_eV": -1.91, "lower_mark_eV": -6.0, "upper_mark_eV": -0.3}, "Au 5d": {"electrons_per_atom": 9.7, "centre_eV": -5.15, "lower_mark_eV": -7.1, "upper_mark_eV": -3.7}, "Zn 3d": {"electrons_per_atom": 10.0, "centre_eV": -7.86, "lower_mark_eV": -8.6, "upper_mark_eV": -7.2}}, "states_at_the_fermi_level_per_eV_per_atom": 0.25, "mean_states_per_eV_per_atom_in_ranges_from_the_fermi_level": {"−1.5 to 0 eV": 0.35, "−0.3 to 0 eV": 0.27, "0 to 0.3 eV": 0.23, "0 to 1.5 eV": 0.27}, "shares_at_the_fermi_level_percent": {"Zr 4d": 42, "Au 5d": 2, "Zn 3d": 2, "the rest": 54}, "states_at_the_fermi_level_per_eV_per_atom_of_its_element": {"Zr 4d": 1.01, "Au 5d": 0.054, "Zn 3d": 0.006}}, "ground_state": {"method": "r²SCAN", "program": "our DFT code", "energy_above_hull_meV_per_atom": 3, "magnetic_order": "none"}, "notes_on_the_results": {"notes": ["Within 1.5 eV of the Fermi level the density of states, per eV and atom and averaged over about 0.1 eV, is highest (0.43) at the upper end of that range. Within 1.5 eV of the Fermi level it is lowest (0.22) at +0.20 eV.", "The rest of the states lies in shells that aren't named, such as most elements' outer s, or in no orbital, as between the atoms. At the Fermi level it is so large that the named shells are a poor description. Most metals' empty p shells aren't projected on, so their neighbours' counts and shares take in part of that weight."]}, "run_times": {"this_property": ["Our DFT code, r²SCAN single point with density of states (19 atoms, 6×6×6 k-mesh, 10×10×10 k-mesh for the density of states): 40 s on 16 vCPUs (AMD EPYC)."]}}